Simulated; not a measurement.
{"formula": "SrDy2CuO5", "space_group": "Pnma", "property": "Bader charges", "method": {"name": "r²SCAN+U (U = 3 eV on Cu), with Bader's analysis of the density", "program": "our DFT code", "known_error": "In our tests on ten compounds of lanthanides with 4f in the core, our DFT code's charge on the lanthanide was 0.03 to 0.08 e higher than VASP's, and no other element's differed by more."}, "notes": ["Sites are numbered by element in the order of the structure's list, and are given only where an element's atoms differ by 0.05 e or more.", "A Bader charge is not an oxidation state: in a salt it's usually smaller, and in an alloy it also counts how the atoms share the space.", "Our own script averages the atoms' charges, and gives any maximum of the density on a bond between two like atoms of a non-metal or metalloid to those atoms.", "The remaining notes are on the crystal's structure and ground state.", "Dy is calculated as trivalent, with its 4f electrons held in the core, so their moment and levels are left out. Its PAW file is pslibrary's, regenerated with an added f projector that was set by agreement with VASP.", "In our tests on ten oxides and oxychlorides of divalent Cu, the gap in r²SCAN with a U missed measured ones by 0.4 eV on average, and was from 1.0 too narrow to 0.4 too wide.", "r²SCAN+U can choose the wrong magnetic order, or give one to a crystal that really has none."], "values": {"mean_charges_e": {"Sr": 1.61, "Dy": 2.14, "Cu": 1.07, "O": -1.39}, "charges_of_unlike_sites_e": {"O1": -1.45, "O2": -1.37, "O3": -1.39}, "mean_basin_volumes_Å3": {"Sr": 17.5, "Dy": 12.8, "Cu": 9.7, "O": 13.3}}, "structure": {"cell": {"a": 11.999, "b": 5.602, "c": 7.083}, "sites": [["Sr", "4c", 0.0875, 0.25, 0.0817], ["Dy", "4c", 0.2123, 0.25, 0.6158], ["Dy", "4c", 0.4266, 0.25, 0.8952], ["Cu", "4c", 0.3379, 0.25, 0.2834], ["O", "4c", 0.4049, 0.25, 0.5736], ["O", "8d", 0.0665, 0.5082, 0.667], ["O", "8d", 0.2239, 0.0064, 0.3503]], "relaxed_in": "r²SCAN+U (U = 3 eV on Cu)", "starting_structure": "a measured one from the Crystallography Open Database"}, "ground_state": {"method": "r²SCAN+U", "program": "our DFT code", "energy_above_hull_meV_per_atom": 23, "magnetic_order_without_4f_moments": "antiferromagnetic"}, "run_times": {"this_property": ["Our DFT code, r²SCAN+U single point with Bader charges (72 atoms, 48 k-points, spin-polarised): 3.4 min on 16 vCPUs (AMD EPYC)."]}}